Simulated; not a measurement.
{"formula": "ScGaO3", "space_group": "R-3", "property": "band gap", "method": {"name": "HSE06, without phonons or spin–orbit coupling, but for the values that name the coupling", "program": "dft"}, "notes": ["HSE06's band edges were sought on its k-mesh, at points where the ground state's bands lie at or near their edges, and where its own levels pointed to a narrower gap. So a place that symmetry doesn't fix is usually taken from those bands, and is only rough.", "Coordinates of k are in the reciprocal axes of the conventional cell."], "caution": "The crystal's structure or ground state is in some doubt; see the notes after the results.", "values": {"band_gap_eV": 6.2, "gap_type": "indirect", "valence_top_at": "near k = (0.5, −0.18, 0.3)", "conduction_bottom_at": "near k = (0.03, 0.37, 0.57)", "least_direct_gap_eV": 6.29, "least_direct_gap_at": "near k = (0.05, 0.34, 0.48)", "band_gap_with_spin_orbit_eV": 6.2}, "structure": {"cell": {"a": 5.157, "c": 13.856}, "sites": [["Sc", "6c", 0, 0, 0.141], ["Ga", "6c", 0, 0, 0.3519], ["O", "18f", 0.0158, 0.3099, 0.2529]], "relaxed_in": "r²SCAN", "starting_structure": "a calculated one from the Alexandria database"}, "ground_state": {"method": "r²SCAN", "program": "dft", "energy_above_hull_meV_per_atom": 56, "band_gap_eV": 4.9, "magnetic_order": "none"}, "notes_on_the_results": {"notes": ["Spin–orbit coupling doesn't change the gap in r²SCAN on this structure, and so is taken not to change HSE06's.", "The remaining notes are on the crystal's structure and ground state.", "The crystal lies 56 meV per atom above another structure of this formula, one from the Materials Project in space group P6_3cm."], "on_the_method": {"known_error": "In our tests on 19 crystals other than halides to which it gave over 6 eV, HSE06 missed the measured gap, mostly an edge of absorption, by 0.65 eV on average, and was usually too narrow."}}, "run_times": {"this_property": ["HSE06 single point with band energies (10 atoms, 4×4×4 k-mesh, bands at 4 k-points): 16 s on 16 vCPUs (AMD EPYC).", "r²SCAN+SOC single point with band energies (10 atoms, 98 k-points, with a search for the band edges over many further k-points): 9 s on 16 vCPUs (AMD EPYC).", "Together these used 6.7 vCPU-minutes.", "Of these, the runs added for a study of the band edges with spin–orbit coupling (methods run: r²SCAN+SOC) used 2.4 vCPU-minutes.", "A calculation may also rest on runs that weren't added for it."]}}